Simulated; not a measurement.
{"formula": "CoCrWO6", "space_group": "P4_2nm", "property": "band gap", "method": {"name": "HSE06, without phonons or spin–orbit coupling, but for the values that name the coupling", "program": "dft", "known_error": "In our tests on 44 magnetic insulators of 3d metals, HSE06 missed the measured gap, mostly an edge of absorption, by 0.7 eV on average, and was usually too wide."}, "notes": ["If this gap lies between the filled and the empty d levels of Co, HSE06 may overstate it, since in pyrite it sets such levels over 1 eV farther apart than GW does (Zhang and Jiang, 2021, Front. Chem. 9, 747972).", "That is with the moments along c, and is only an estimate, since a magnet's band edges may be other states in the two methods.", "The remaining notes are on the crystal's structure and ground state.", "r²SCAN+U can choose the wrong magnetic order, or give one to a crystal that really has none."], "values": {"band_gap_eV": 2.17, "gap_type": "indirect", "valence_top_at": "A", "conduction_bottom_at": "Γ", "least_direct_gap_eV": 2.36, "least_direct_gap_at": "Γ", "band_gap_with_spin_orbit_eV": 2.16, "sizes_of_the_largest_moments_within_atomic_spheres_μB": {"Cr": 2.4}}, "structure": {"cell": {"a": 4.535, "c": 8.787}, "sites": [["Co", "2a", 0, 0, 0], ["Cr", "2a", 0, 0, 0.3312], ["W", "2a", 0, 0, 0.6637], ["O", "4c", 0.1922, 0.1922, 0.8307], ["O", "4c", 0.1971, 0.1971, 0.1628], ["O", "4c", 0.2006, 0.2006, 0.5061]], "relaxed_in": "r²SCAN+U (U = 2.3 eV on Co, 1 eV on Cr and 3 eV on W)", "starting_structure": "a calculated one from the Alexandria database"}, "ground_state": {"method": "r²SCAN+U", "program": "dft", "energy_above_hull_meV_per_atom": 50, "band_gap_eV": 1.2, "band_gap_with_spin_orbit_eV": 1.2, "magnetic_order": "antiferromagnetic"}, "notes_on_the_results": {"notes": ["The gap with spin–orbit coupling is HSE06's, less the 0.01 eV that the coupling takes from the gap in r²SCAN+U on this structure."]}, "run_times": {"this_property": ["HSE06 single point with band energies (18 atoms, 75 k-points, bands at 10 k-points, spin-polarised): 87 s on 16 vCPUs (AMD EPYC)."]}}